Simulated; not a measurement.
{"formula": "La6Ir2Pt", "space_group": "P-31m", "property": "plasma frequency and Fermi velocity", "method": {"name": "r²SCAN", "program": "The DFT code and BoltzTraP2 26.3.1", "known_error": "In our tests on 28 metals, its plasma frequencies missed the measured ones by 13% in the median and were mostly too high, most of all in the magnets Fe and FeSn, at 1.7 and 2.6 times the measured."}, "notes": ["BoltzTraP2 interpolated the bands from 252 irreducible k-points. The sums over the Fermi surface are at 300 K, without spin–orbit coupling. The plasma frequency is Drude's, unscreened. All electrons are taken to have one mean free path λ, which isn't calculated. Correlations that make electrons heavier are left out."], "structure": {"cell": {"a": 7.18, "c": 6.828}, "sites": [["La", "6k", 0.3329, 0, 0.2339], ["Ir", "2c", "1/3", "2/3", 0], ["Pt", "1b", 0, 0, 0.5]], "relaxed_in": "r²SCAN", "starting_structure": "a calculated one from the Alexandria database"}, "values": {"plasma_frequency_eV": 2.7, "rms_fermi_velocity_1e5_m_per_s": 3.61, "resistivity_times_mean_free_path_1e-16_ohm_m2": 25.8, "lowest_plasma_frequency_eV": 2.52, "highest_plasma_frequency_eV": 3.05, "resistivity_times_mean_free_path_along_best_axis_1e-16_ohm_m2": 21.6, "resistivity_times_mean_free_path_along_worst_axis_1e-16_ohm_m2": 28.7}, "ground_state": {"method": "r²SCAN", "program": "dft", "energy_above_hull_meV_per_atom": 34, "magnetic_order": "none"}, "notes_on_the_results": {"notes": ["The plasma frequency is 2.52 eV in the ab plane and 3.05 along c, with a root mean square of 2.70. On their own k-mesh, these sums have 0.73 states per eV and atom at the Fermi level.", "The resistivity times λ is 28.7 × 10⁻¹⁶ Ω m² in the ab plane and 21.6 along c, with a harmonic mean of 25.8."]}, "run_times": {"this_property": ["r²SCAN single point with band energies (9 atoms, 150 k-points, bands at 44 k-points): 17 s on 4 vCPUs (AMD EPYC).", "r²SCAN single point with band energies, 4 runs (9 atoms, 150 k-points): from 13 s (bands at 100 k-points) to 27 s (bands at 320 k-points) on 16 vCPUs (AMD EPYC), summing to 84 s.", "BoltzTraP2, band interpolation and Boltzmann transport, 3 runs (9 atoms, 8 bands): from 3 s (44 irreducible k-points) to 4 s (252 irreducible k-points) on 4 vCPUs (AMD EPYC), summing to 10 s.", "Together these used 24 vCPU-minutes."]}}